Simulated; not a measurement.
{"formula": "Sc3GaTe2", "space_group": "C2/m", "property": "relaxed structure and formation energy", "method": {"name": "r²SCAN", "program": "dft", "known_error": "On compounds other than oxides and halides in our tests, it missed measured formation enthalpies by 0.06 eV per atom and volumes by 1.6% on average. Its competing phases and elements may have used any of our builds. Put on one zero, their energies agreed within 0.13 meV per atom in nine of ten, but about one magnetic run in fifty ended in another state."}, "notes": ["A learned potential took the relaxation's first steps, and DFT finished it. No distortion of lower symmetry was looked for, except any that an order of spins or orbitals brings, so the crystal may be unstable against one.", "The values with spin–orbit coupling rest on a further run, with no atom moved. All the others leave it out.", "The hull is built from a list of measured and predicted phases of these elements, in the same method. Most of those were relaxed by a learned potential and then loosely by DFT, which in a few left the potential's cell as it was.", "In our tests the cohesive energies of 22 transition metals missed by 0.4 eV per atom on average, and a compound carries its elements' errors in proportion.", "The states at the Fermi level are averaged over about 0.1 eV.", "A label such as Sc1 counts that element's sites, in the structure's order.", "The formation energy is relative to hcp Sc (ferromagnetic in r²SCAN, unlike the real metal; the moments lower that metal by about 40 meV per Sc atom), α-Ga and trigonal Te.", "Our list of phases has no other structure of this formula, so none was compared."], "values": {"formation_energy_eV_per_atom": -1.094, "energy_above_hull_meV_per_atom": 48, "cohesive_energy_eV_per_atom": 4.34, "band_gap_eV": 0.0, "states_at_fermi_level_per_eV_per_atom": 0.21, "unenhanced_sommerfeld_coefficient_mJ_per_K2_per_mol_of_atoms": 0.49, "density_g_per_cm3": 5.24, "volume_Å3_per_atom": 24.3, "magnetic_order": "none", "formation_energy_with_spin_orbit_eV_per_atom": -1.088, "band_gap_with_spin_orbit_eV": 0.0, "states_at_fermi_level_with_spin_orbit_per_eV_per_atom": 0.2, "dimensions_of_bonding": 3, "is_polar": false, "nearest_neighbours_Å": {"Sc–Ga": 2.74, "Sc–Te": 2.9}, "neighbours": {"Sc1": "2 Ga at 2.74 Å, 4 Te (1 at 2.90, 1 at 2.91 and 2 at 3.02 Å) and 1 Sc at 3.65 Å", "Sc2": "2 Ga at 2.74 and 2.75 Å and 4 Te (2 at 2.93, 1 at 3.05 and 1 at 3.06 Å)", "Ga": "6 Sc (4 at 2.74 and 2 at 2.75 Å) [octahedron, angles 83 to 92°]", "Te1": "6 Sc (2 at 2.91 and 4 at 2.93 Å) [TeSc₆ octahedron, angles 85 to 95°]", "Te2": "6 Sc (2 at 2.90 and 4 at 3.05 Å) [TeSc₆ octahedron, angles 83 to 97°]", "Te3": "6 Sc (2 at 2.93, 2 at 3.02 and 2 at 3.06 Å) [TeSc₆ octahedron, angles 83 to 99°]"}, "lowest_mixture_of_other_formulas": [{"formula": "Sc5Te6", "space_group": "P-3m1", "share_of_atoms": 0.458, "formation_energy_eV_per_atom": -1.433, "structure_is_by_analogy": true}, {"formula": "Sc5Ga2Te2", "space_group": "Cmce", "share_of_atoms": 0.375, "formation_energy_eV_per_atom": -0.989, "structure_is_from": "Alexandria"}, {"formula": "ScGa", "space_group": "Cmcm", "share_of_atoms": 0.167, "formation_energy_eV_per_atom": -0.683, "structure_is_from": "the Materials Project"}], "energy_above_that_mixture_meV_per_atom": 48}, "structure": {"cell": {"a": 7.053, "b": 12.223, "c": 7.164, "beta": 109.22}, "sites": [["Sc", "4i", 0.2794, 0, 0.7776], ["Sc", "8j", 0.2474, 0.3235, 0.7733], ["Ga", "4g", 0, 0.3322, 0], ["Te", "2a", 0, 0, 0], ["Te", "2d", 0, 0.5, 0.5], ["Te", "4h", 0, 0.1606, 0.5]], "relaxed_in": "r²SCAN", "before_relaxation": {"source": "a calculated one from the Alexandria database", "space_group": "C2/m", "cell": {"a": 7.043, "b": 12.228, "c": 7.176, "beta": 109.18}, "sites": [["Sc", "4i", 0.2769, 0, 0.7762], ["Sc", "8j", 0.2477, 0.3248, 0.7704], ["Ga", "4g", 0, 0.3316, 0], ["Te", "2a", 0, 0, 0], ["Te", "2d", 0, 0.5, 0.5], ["Te", "4h", 0, 0.1604, 0.5]]}}, "notes_on_the_results": {"notes": ["Through its 4 Te, each Sc shares edges with 5 Sc, and corners with 10 Sc (Sc–Te–Sc 83 to 180°). That count leaves out Ga.", "No lower state came from starting with parallel spins.", "Its electrons could fill whole bands, but these overlap the next by at least 0.79 eV."]}, "run_times": {"relaxation_and_ground_state": ["The learned potential PET-MAD, first guess at the structure, which DFT may not use (12 atoms): 12 s on 4 vCPUs (Intel Xeon).", "r²SCAN single point, 2 runs (12 atoms): 20 s (5×5×5 k-mesh, light settings) and 35 s (36 k-points, spin-polarised) on 4 vCPUs (Intel Xeon).", "r²SCAN single point, 3 runs (12 atoms): from 7 s (5×5×5 k-mesh, spin-polarised, light settings) to 8 s (288 k-points) on 16 vCPUs (AMD EPYC), summing to 23 s.", "r²SCAN relaxation (12 atoms, 135 k-points, 5 steps): 20 s on 16 vCPUs (Intel Xeon).", "r²SCAN single point with band energies (12 atoms, 180 k-points, bands at 222 k-points): 21 s on 16 vCPUs (Intel Xeon).", "r²SCAN single point with density of states (12 atoms, 4×4×4 k-mesh, 8×8×8 k-mesh for the density of states): 29 s on 16 vCPUs (Intel Xeon).", "r²SCAN+SOC single point with density of states (12 atoms, 4×4×4 k-mesh, 8×8×8 k-mesh for the density of states): 26 s on 16 vCPUs (AMD EPYC).", "Together these used 36 vCPU-minutes."]}}